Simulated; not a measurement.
{"formula": "ZnSnAs2", "space_group": "I-42d", "property": "relaxed structure and ground state", "method": {"name": "revPBE+D3", "program": "dft", "in_general": "The crystal is relaxed with density functional theory in a plane-wave PAW code, using revPBE+D3, with spin. That is revPBE, a GGA functional, with the D3(BJ) correction for dispersion forces. DFT starts from a learned potential's guess (PET-MAD or PET-OMat) where that lies near the starting structure, and from the starting structure too where the guess goes far. A few collinear magnetic orders are tried wherever a moment survives, and the relaxation keeps the starting symmetry unless such an order lowers it. All this is at 0 K, for perfectly ordered crystals, without zero-point energy, spin–orbit coupling or a Hubbard U."}, "structure": {"cell": {"a": 5.827, "c": 11.694}, "sites": [["Zn", "4a", 0, 0, 0], ["Sn", "4b", 0, 0, 0.5], ["As", "8d", 0.2247, 0.25, 0.125]], "relaxed_in": "revPBE+D3", "starting_structure": "a measured one from the Crystallography Open Database", "before_relaxation": {"space_group": "I-42d", "cell": {"a": 5.851, "c": 11.702}, "sites": [["Zn", "4a", 0, 0, 0], ["Sn", "4b", 0, 0, 0.5], ["As", "8d", 0.237, 0.25, 0.125]]}}, "values": {"volume_Å3_per_atom": 24.82, "density_g_per_cm3": 5.59, "formation_energy_eV_per_atom": -0.073, "band_gap_eV": 0.08, "least_direct_gap_eV": 0.08, "magnetic_order": "none"}, "measured": ["Measured at an unlisted temperature: a = 5.851 Å and c = 11.702 Å (Pfister, Acta Crystallographica 16, 153, 1963; COD 2310651). The relaxed volume is 0.9% smaller. In the measured cell, the relaxed fractional coordinates put every atom within 0.08 Å of its measured place."], "notes_on_the_results": {"notes": ["Relaxed ZnSnAs₂: space group I-42d, 8 atoms in the primitive cell, 24.82 Å³ per atom, 5.59 g/cm³", "Neighbours: Zn has 4 As at 2.44 Å [ZnAs₄ tetrahedron]. Sn has 4 As at 2.61 Å [SnAs₄ tetrahedron]. As has 2 Zn at 2.44 Å and 2 Sn at 2.61 Å.", "Formation energy: −0.073 eV per atom, from hcp Zn (space group P6_3/mmc), white Sn (space group I4_1/amd; revPBE+D3 puts this form 96 meV per atom lower than grey Sn) and grey As (space group R-3m).", "Magnetism: no moments survive from a start with parallel spins.", "Band gap (revPBE+D3): 0.08 eV, direct, at Γ."]}, "run_times": {"this_calculation": ["revPBE+D3 single point, 4 runs (8 atoms): from 6 s (144 k-points, light settings) to 21 s (75 k-points, spin-polarised) on 4 vCPUs (Intel Xeon), summing to 56 s.", "revPBE+D3 relaxation (8 atoms, 200 k-points, 4 steps): 43 s on 4 vCPUs (Intel Xeon).", "revPBE+D3 single point with band energies, 3 runs (8 atoms, 245 k-points): from 13 s (bands at 14 k-points) to 32 s (bands at 105 k-points) on 4 vCPUs (Intel Xeon), summing to 59 s.", "s-dftd3, D3 dispersion energies at several volumes (8 atoms): 1 s on 4 vCPUs (AMD EPYC).", "Together these used 11 vCPU-minutes."]}}